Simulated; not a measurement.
{"formula": "CsAg2SbCl6", "space_group": "R3", "property": "Mössbauer parameters", "of": {"nucleus": "121Sb"}, "method": {"name": "r²SCAN+rVV10", "program": "dft", "known_error": "In our tests its isomer shifts missed 16 measured ones by 0.5 mm/s on average, and its quadrupole couplings missed 83 measured ones of various elements, three of them Sb's, by 10% in the median."}, "notes": ["The parameters are for atoms at rest. Velocities are for the γ ray of 37.13 keV. The coupling is eQVzz, for the ground level's tabulated quadrupole moment Q of −543 mb (Stone, IAEA, INDC(NDS)-0833, 2021).", "The isomer shift is against InSb, from the density at the nucleus by a straight line that is fitted to the measured shifts of 16 sites. In our tests that line put InSb itself at +0.47 mm/s, and not at zero. How well it ranks similar crystals hasn't been tested.", "Spin–orbit coupling is left out, which can move the gradients at and beside Sb. In our tests it moved some heavy elements' by next to nothing, and Bi's in Bi₂Se₃ by over half.", "The remaining notes are on the crystal's structure and ground state.", "r²SCAN+rVV10 puts Cu's and Ag's filled d levels too high, so such a compound's gap is typically 1 to 2 eV too narrow, and can close.", "With spin–orbit coupling a gap in r²SCAN+rVV10 is usually too narrow, so it needn't be nearer the real one than the gap without."], "structure": {"cell": {"a": 7.142, "c": 19.058}, "sites": [["Cs", "3a", 0, 0, 0], ["Ag", "3a", 0, 0, 0.2088], ["Ag", "3a", 0, 0, 0.7458], ["Sb", "3a", 0, 0, 0.5496], ["Cl", "9b", 0.0078, 0.3474, 0.4779], ["Cl", "9b", 0.1368, 0.7876, 0.3024]], "relaxed_in": "r²SCAN+rVV10", "starting_structure": "a calculated one from the Alexandria database"}, "values": {"sites": {"Sb": {"isomer_shift_mm_per_s": -9.77, "quadrupole_coupling_mm_per_s": 2.54, "Vzz_1e21_V_per_m2": -5.8, "asymmetry": 0, "Vzz_axis": "along c"}}}, "ground_state": {"method": "r²SCAN+rVV10", "program": "dft", "energy_above_hull_meV_per_atom": 57, "magnetic_order": "none"}, "notes_on_the_results": {"notes": ["By Löwdin's projections, Sb's valence shell holds 1.94 s and 1.94 p electrons, of which the p orbital along the axis of Vzz holds 0.67 electrons, and the two across it 0.63 each on average. These counts move charge from anions to cations, so they compare only between sites with like neighbours, and to about 0.03 electron. In our tests an imbalance of under 0.2 electron followed the gradient poorly. In a few test crystals an s electron was worth about −19 mm/s of shift, and a p electron +1."]}, "run_times": {"this_property": ["r²SCAN+rVV10 single point with electric field gradients (10 atoms, 162 k-points): 56 s on 4 vCPUs (Intel Xeon).", "r²SCAN+rVV10 single point (10 atoms, 162 k-points): 64 s on 4 vCPUs (Intel Xeon).", "Together these used 8.0 vCPU-minutes."]}}